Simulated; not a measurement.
{"formula": "Mg3Zn2In", "space_group": "Cmmm", "property": "orbital make-up of the electronic states", "method": {"name": "r²SCAN, with Löwdin's projections of the states", "program": "our DFT code", "known_error": "In our tests on 61 crystals, our DFT code and VASP agreed within 0.05 eV on a centre and 1 point on a share nine times in ten, but another choice of orbitals often changes a share by 10 to 60% of itself, and typically moves a centre by 0.1 eV, or by 0.3 for an early metal's d and 0.7 for a metal's p."}, "notes": ["Our DFT code projects the states on free atoms' orbitals, made orthogonal by Löwdin's method, and our own script averages over energy, so counts and shares are approximate.", "A shell's centre is the mean energy of the middle 80% of its filled states, over all its element's atoms, and its marks are the means around their 10% and 90% points. Its count includes its share of the bonds, so a formally empty shell has one too.", "In our tests against measurement (in arXiv:1505.05245 and arXiv:2007.11150), r²SCAN put the d states of Zn and Cd 1.6 to 3.2 eV too high.", "Energies are from the Fermi level, and states are counted down to −17 eV. A shell may have gaps between its marks, so its centre is a mean and needn't be a level. Weight in a distant band can pull a mark far out, and the centre too.", "Densities of states are of both spins, and are converged to about 5%, except beside narrow peaks and in dips. Those at the Fermi level are averaged over about 0.1 eV, so beside a steep edge they take in its tail.", "These states are calculated without spin–orbit coupling, which would split In 5p."], "caution": "Some of these results are doubtful; see the notes after them.", "values": {"filled_shells": {"Zn 3d": {"electrons_per_atom": 10.0, "centre_eV": -7.63, "lower_mark_eV": -7.8, "upper_mark_eV": -7.5}, "In 5s": {"electrons_per_atom": 1.6, "centre_eV": -5.8, "lower_mark_eV": -8.7, "upper_mark_eV": -1.6}, "In 5p": {"electrons_per_atom": 3.4, "centre_eV": -3.17, "lower_mark_eV": -6.7, "upper_mark_eV": -0.7}}, "states_at_the_fermi_level_per_eV_per_atom": 0.34, "mean_states_per_eV_per_atom_in_ranges_from_the_fermi_level": {"−1.5 to 0 eV": 0.31, "−0.3 to 0 eV": 0.31, "0 to 0.3 eV": 0.34, "0 to 1.5 eV": 0.33}, "shares_at_the_fermi_level_percent": {"In 5p": 23, "In 5s": 5, "the rest": 71}, "states_at_the_fermi_level_per_eV_per_atom_of_its_element": {"Zn 3d": 0.005, "In 5s": 0.097, "In 5p": 0.48}}, "structure": {"cell": {"a": 4.82, "b": 14.375, "c": 3.334}, "sites": [["Mg", "2a", 0, 0, 0], ["Mg", "4i", 0, 0.3224, 0], ["Zn", "4j", 0, 0.1631, 0.5], ["In", "2c", 0.5, 0, 0.5]], "relaxed_in": "r²SCAN", "starting_structure": "a guess, made by putting other elements into a known structure and scaling its cell"}, "ground_state": {"method": "r²SCAN", "program": "our DFT code", "energy_above_hull_meV_per_atom": 90, "magnetic_order": "none"}, "notes_on_the_results": {"notes": ["Within 1.5 eV of the Fermi level the density of states, per eV and atom and averaged over about 0.1 eV, is highest (0.37) at the upper end of that range. Within 1.5 eV of the Fermi level it is lowest (0.28) at −1.30 eV.", "The rest of the states lies in shells that aren't named, such as most elements' outer s, or in no orbital, as between the atoms. At the Fermi level it is so large that the named shells are a poor description. Most metals' empty p shells aren't projected on, so their neighbours' counts and shares take in part of that weight."]}, "run_times": {"this_property": ["Our DFT code, r²SCAN single point with density of states (6 atoms, 704 k-points, 4,500-point k-mesh for the density of states): 18 s on 16 vCPUs (AMD EPYC)."]}}